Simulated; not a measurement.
{"formula": "Ga2AsP", "space_group": "R3m", "property": "point defect", "of": {"defect": "interstitial P"}, "method": {"name": "HSE06 supercell at one k-point, with the atoms held where r²SCAN left them after a search in PBEsol, and corrected for its size", "program": "VASP 6.6.1, with our DFT code for the band gap and the permittivities, and pydefect 0.10.1 for the correction", "known_error": "This sort of defect wasn't checked systematically, but donors' levels deeper than 0.1 eV were 0.3 eV from measured ones on average, and anion vacancies' 0.5 eV."}, "notes": ["Charges from +1 to −3 were calculated, in a supercell of 48 atoms whose images lie 10.4 Å apart. There, at one mean-value k-point, away from Γ, VASP relaxed 16 defect structures with PBEsol, and then, with r²SCAN, the best at each charge that the defect held. A relaxation stops, often at its first step in the second functional, once it is predicted to gain under 4 meV more in the first or 8 meV in the second, and that gain is counted. One that runs out of steps may have up to 50 meV left. The size correction (after Kumagai and Oba) uses a static permittivity of 12.3 to 12.4 by axis.", "Each charge's spin was chosen in PBEsol, at a k-point that splits degenerate levels, so a higher one may be the true one. Only its likeliest places were calculated, so a lower one may have been missed. Only the nearest neighbours are listed, so longer bonds may be left out.", "The remaining notes are on the crystal's structure and ground state.", "The gap in r²SCAN is typically 20 to 30% too narrow, by our tests."], "caution": "The crystal's structure or ground state is in some doubt; see the notes after the results.", "values": {"host_band_gap_eV": 1.85, "stable_charges": [1, 0, -1], "transition_levels": [{"charges": "+1/0", "above_valence_band_eV": 0.78, "below_conduction_band_eV": 1.07}, {"charges": "0/-1", "above_valence_band_eV": 1.09, "below_conduction_band_eV": 0.77}]}, "structure": {"cell": {"a": 3.93, "c": 19.261}, "sites": [["Ga", "3a", 0, 0, 0], ["Ga", "3a", 0, 0, 0.4952], ["As", "3a", 0, 0, 0.6224], ["P", "3a", 0, 0, 0.1226]], "relaxed_in": "r²SCAN", "starting_structure": "a calculated one from the Materials Project"}, "ground_state": {"method": "r²SCAN", "program": "our DFT code", "energy_above_hull_meV_per_atom": 10, "magnetic_order": "none"}, "notes_on_the_results": {"notes": ["VASP then ran HSE06 on three of the defect's structures and on the perfect cell, with the atoms held. Those are the states that were stable in r²SCAN or might become so, and the hybrid hasn't tested any other charge. The valence-band top is the perfect cell's highest level, moved by r²SCAN's step from its k-point to the true top, and the gap of 1.9 eV is HSE06's by our DFT code.", "As the Fermi level rises through the gap, the defect's charge goes from +1 to 0, then −1. (+1/0) lies 0.78 eV above the valence-band top and 1.07 eV below the conduction-band bottom. (0/−1) lies 1.09 eV above the valence-band top and 0.77 eV below the conduction-band bottom.", "Counting from the valence-band top, the study from r²SCAN's energies, in the same gap, has (+1/0) at 0.66 eV; (0/−1) at 1.02 eV.", "At a charge of −1, it has 1 P at 2.16 Å and 2 Ga at 2.22 to 2.44 Å, and one P atom has moved 1.0 Å away from it. At a charge of 0, with one unpaired electron and 60% of the atoms' spin on one P, it has 1 P at 2.11 Å and 1 Ga at 2.23 Å, and one P atom has moved 0.8 Å away from it. At a charge of +1, it has 1 P at 2.17 Å, 1 Ga at 2.22 Å and 1 As at 2.38 Å, and one Ga atom has moved 0.9 Å away from it.", "The remaining notes are on the crystal's structure and ground state.", "Another structure of this formula, one from Alexandria in space group I-42d, lies 6 meV per atom below the crystal."]}, "run_times": {"this_property": ["Our DFT code, r²SCAN single point (4 atoms, 108 k-points): 2 s on 4 vCPUs (AMD EPYC 9R45).", "Our DFT code, HSE06 single point with band energies (4 atoms, 196 k-points, bands at 1 k-point): 16 s on 16 vCPUs (AMD EPYC).", "Our DFT code, r²SCAN single point with band energies (4 atoms, 256 k-points, bands at 4 k-points): 5 s on 4 vCPUs (Intel Xeon 6975P-C).", "Our DFT code, r²SCAN DFPT Γ-point phonons, permittivity and Born charges with their ground state (4 atoms, 256 k-points, 864-point k-mesh for the density and further k-points of its own for the field's response): 1.8 min on 4 vCPUs (AMD EPYC).", "pydefect, finite-size charge corrections, 20 runs: 1 to 3 s each on 4 vCPUs, summing to 46 s.", "Its runs, timed or not, include those on the perfect crystal, and the semilocal search for the defect's structures."]}}